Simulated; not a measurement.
{"formula": "AgTeO4", "space_group": "Cccm", "property": "orbital make-up of the electronic states", "method": {"name": "r²SCAN, with Löwdin's projections of the states", "program": "our DFT code", "known_error": "In our tests on 61 crystals, our DFT code and VASP agreed within 0.05 eV on a centre and 1 point on a share nine times in ten, but another choice of orbitals often changes a share by 10 to 60% of itself, and typically moves a centre by 0.1 eV, or by 0.3 for an early metal's d and 0.7 for a metal's p."}, "notes": ["Our DFT code projects the states on free atoms' orbitals, made orthogonal by Löwdin's method, and our own script averages over energy, so counts and shares are approximate.", "A shell's centre is the mean energy of the middle 80% of its filled states, over all its element's atoms, and its marks are the means around their 10% and 90% points. Its count includes its share of the bonds, so a formally empty shell has one too.", "What a shell has below the lowest energy that is counted, as in the 2s bands of N, O and F, is left out, so its count can be short.", "Energies are from the valence-band top, and states are counted down to −12 eV, or −17 for Te 5s. A shell may have gaps between its marks, so its centre is a mean and needn't be a level. Weight in a distant band can pull a mark far out, and the centre too.", "The shares of the highest filled and the lowest empty state are means over any states that are degenerate with them. Those within 0.3 eV can differ, since a flatter band nearby can outweigh that state.", "The rest of the states lies in shells that aren't named, such as most elements' outer s, or in no orbital, as between the atoms. Most metals' empty p shells aren't projected on, so their neighbours' counts and shares take in part of that weight.", "These states are calculated without spin–orbit coupling, which would split Te 5p.", "The remaining notes are on the crystal's structure and ground state.", "r²SCAN can choose the wrong magnetic order, or give one to a crystal that really has none."], "caution": "The crystal's structure or ground state is in some doubt; see the notes after the results.", "structure": {"cell": {"a": 5.388, "b": 10.87, "c": 5.956}, "sites": [["Ag", "4e", 0.25, 0.25, 0], ["Te", "4a", 0, 0, 0.25], ["O", "8h", 0, 0.1756, 0.25], ["O", "8l", 0.2402, 0.0056, 0]], "relaxed_in": "r²SCAN", "starting_structure": "a calculated one from the Alexandria database"}, "values": {"filled_shells": {"Ag 4d": {"electrons_per_atom": 9.4, "centre_eV": -3.11, "lower_mark_eV": -5.2, "upper_mark_eV": -1.3}, "Te 5s": {"electrons_per_atom": 0.8, "centre_eV": -10.74, "lower_mark_eV": -11.9, "upper_mark_eV": -9.0}, "Te 5p": {"electrons_per_atom": 1.3, "centre_eV": -6.53, "lower_mark_eV": -7.9, "upper_mark_eV": -4.1}, "O 2p": {"electrons_per_atom": 4.9, "centre_eV": -3.69, "lower_mark_eV": -7.1, "upper_mark_eV": -1.3}}, "shares_within_0.3_eV_of_the_valence_band_top_percent": {"O 2p": 55, "Ag 4d": 38, "Te 5p": 1, "the rest": 6}, "shares_within_0.3_eV_of_the_conduction_band_bottom_percent": {"O 2p": 47, "Ag 4d": 46, "Te 5p": 1, "Te 5s": 1, "the rest": 6}, "shares_of_the_highest_filled_state_percent": {"O 2p": 57, "Ag 4d": 36, "Te 5p": 1, "the rest": 7}, "shares_of_the_lowest_empty_state_percent": {"Ag 4d": 46, "O 2p": 44, "Te 5s": 1, "Te 5p": 1, "the rest": 8}}, "ground_state": {"method": "r²SCAN", "program": "our DFT code", "energy_above_hull_meV_per_atom": 80, "magnetic_order": "antiferromagnetic"}, "notes_on_the_results": {"notes": ["The remaining notes are on the crystal's structure and ground state.", "The crystal's relaxation began in space group P2/m with 12 atoms in the primitive cell, and ended within 0.03 Å of the higher symmetry of space group Cccm.", "The crystal lies 80 meV per atom above another structure of this formula, one built by analogy with a form of AgNpO₄, in space group P2_1/c.", "Without a U, the gap in r²SCAN of a compound with moments on an open d shell can be several times too narrow."]}, "run_times": {"this_property": ["Our DFT code, r²SCAN single point with density of states (12 atoms, 180 k-points, 1,440-point k-mesh for the density of states, spin-polarised): 54 s on 16 vCPUs (AMD EPYC)."]}}